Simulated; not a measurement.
{"material": "β-AlGaO₃/β-AlIn₀.₂₅Ga₀.₇₅O₃ on β-AlGaO₃(010)", "family": "junctions of β-Ga₂O₃'s alloys", "design": {"substrate": "beta-AlGaO3", "face": "010", "first": "beta-AlGaO3", "second": "beta-AlIn0.25Ga0.75O3"}, "junction": "β-AlGaO₃/β-AlIn₀.₂₅Ga₀.₇₅O₃ on β-AlGaO₃(010)", "structure": "β-gallia", "substrate": "β-AlGaO₃", "face": "(010)", "method": {"program": "dft", "version": "0.2.0 for most permittivities and relaxations of superlattices", "settings": "PAW at 520 eV. Each layer is relaxed in r²SCAN as a strained bulk crystal. Its band edges are those of a dielectric-dependent hybrid, which is PBE0 with its share of exact exchange set once to the inverse of the layer's electronic permittivity in r²SCAN. r²SCAN adds the shifts from a finer k-mesh and from spin–orbit coupling. The potentials at the atoms of an r²SCAN superlattice line up the two layers, whose middles are held while the interfaces relax, and the barriers are the mean of its two interfaces'."}, "check_against_measurements": {"summary": "The barrier for electrons was compared with 10 measured junctions of β-(Al,Ga)₂O₃ on β-Ga₂O₃ (Bhuiyan et al., 2020, 2021 and 2023; Wakabayashi et al., 2018), each a valence offset from photoemission plus measured gaps, with up to 52% Al, which was rounded to eighths. Its mean error was 0.07 eV in a value and 0.12 eV in a change between two junctions, but nine of the ten come from one laboratory and are uncertain by 0.15 to 0.2 eV, and four are on (100), which isn't offered here since its calculated value depends by up to 0.2 eV on where the alloy's cell is cut. The barrier for holes, on which the type of alignment rests, failed its check, and the face's effect, alloys with In or more Al, other substrates and the gaps are unchecked.", "properties": {"barrier for electrons": {"bar": "met", "least_change_taken_as_resolved": "0.2 eV"}}, "failed": {"barrier for holes": "an error in a change of 0.133 eV, against a bar of 0.06 and 0.125 for predicting no change"}}, "warnings": "An alloy is one small ordered cell, the interfaces are undoped, and the atoms don't vibrate. Whether a layer could be grown, or would relax its strain, separate or take another structure, is untested.", "definitions": "The barrier for electrons is the second layer's conduction edge less the first's, and that for holes is the first's valence edge less the second's. Of the four methods, the last is the result, and the only one that the check against measurements speaks of. The substrate only sets the lattice in the plane. Strain is positive under tension, against a lattice that in an alloy is interpolated linearly between calculated ones.", "barriers_from_the_first_layer_into_the_second_eV": {"r²SCAN": {"electrons": -0.492, "holes": 0.122}, "HSE06": {"electrons": -0.516, "holes": 0.097}, "dielectric-dependent hybrid": {"electrons": -0.544, "holes": 0.061}, "that hybrid with spin–orbit coupling": {"electrons": -0.544, "holes": 0.061}}, "calculated_alignment": "between straddling and staggered, as one barrier is under 0.1 eV", "layers": [{"material": "β-AlGaO₃", "is_an_ordered_model_of_an_alloy": true, "strains_along_the_cell_vectors_in_the_plane_percent": [0.0, 0.0], "principal_strains_in_the_plane_percent": [-0.0, 0.0], "strain_along_the_growth_percent": -0.76, "mean_bonds_A": {"Al–O": 1.927, "Ga–O in tetrahedra": 1.84}, "electronic_permittivity_r2scan": 3.34, "share_of_exact_exchange": 0.3, "orbitals_of_the_edges_r2scan": {"valence": {"O 2p": 0.981, "Ga 4p": 0.007}, "conduction": {"O 2s": 0.31, "O 2p": 0.059, "Al 3s": 0.195, "Ga 4s": 0.426, "Ga 4p": 0.009}}, "gap_eV": {"r²SCAN": 3.986, "HSE06": 5.139, "dielectric-dependent hybrid": 6.405, "that hybrid with spin–orbit coupling": 6.405}, "structure_before_relaxing_A": {"symbols": ["O", "O", "O", "O", "O", "O", "O", "O", "O", "O", "O", "O", "Al", "Al", "Al", "Al", "Ga", "Ga", "Ga", "Ga"], "cell": [[5.714, 0.0, 0.0], [-2.896094, 11.677226, 0.0], [0.0, 0.0, 2.974]], "positions": [[0.150684, 1.926742, 0.0], [2.715958, 2.02016, 0.0], [0.032035, 5.791904, 0.0], [2.78587, 5.885322, 0.0], [0.101948, 9.657066, 0.0], [2.667221, 9.750483, 0.0], [4.233918, 0.046709, 1.487], [1.549995, 3.818453, 1.487], [4.115268, 3.911871, 1.487], [-1.297363, 7.765355, 1.487], [1.267911, 7.858773, 1.487], [-1.416012, 11.630517, 1.487], [2.935132, 3.970257, 0.0], [-0.117226, 7.706969, 0.0], [1.330821, 1.868356, 1.487], [1.487085, 9.80887, 1.487], [4.281982, 1.05095, 0.0], [-1.464076, 10.626275, 0.0], [-0.016029, 4.787663, 1.487], [2.833934, 6.889563, 1.487]]}, "structure_after_relaxing_A": {"symbols": ["O", "O", "O", "O", "O", "O", "O", "O", "O", "O", "O", "O", "Al", "Al", "Al", "Al", "Ga", "Ga", "Ga", "Ga"], "cell": [[5.714, 0.0, 0.0], [-2.896094, 11.677226, 0.0], [0.0, 0.0, 2.9515]], "positions": [[0.190541, 1.925384, -0.0], [2.701539, 2.04599, 0.0], [0.028913, 5.857295, -0.0], [2.788993, 5.81993, 0.0], [0.116366, 9.631236, -0.0], [2.627364, 9.751842, -0.0], [4.23704, -0.018682, 1.47575], [1.564414, 3.792623, 1.47575], [4.075411, 3.913229, 1.47575], [-1.257506, 7.763997, 1.47575], [1.253492, 7.884603, 1.47575], [-1.419134, 11.695908, 1.47575], [2.910021, 3.966906, -0.0], [-0.092116, 7.71032, 0.0], [1.355932, 1.871707, 1.47575], [1.461974, 9.805519, 1.47575], [4.291152, 1.06268, 0.0], [-1.473246, 10.614546, -0.0], [-0.025199, 4.775933, 1.47575], [2.843104, 6.901293, 1.47575]]}}, {"material": "β-AlIn₀.₂₅Ga₀.₇₅O₃", "is_an_ordered_model_of_an_alloy": true, "strains_along_the_cell_vectors_in_the_plane_percent": [-0.92, -1.49], "principal_strains_in_the_plane_percent": [-1.83, -0.78], "strain_along_the_growth_percent": 0.5, "mean_bonds_A": {"In–O": 2.115, "Al–O": 1.939, "Ga–O in tetrahedra": 1.829, "Al–O in tetrahedra": 1.785}, "electronic_permittivity_r2scan": 3.38, "share_of_exact_exchange": 0.296, "orbitals_of_the_edges_r2scan": {"valence": {"O 2p": 0.979, "Al 3p": 0.006}, "conduction": {"O 2s": 0.291, "O 2p": 0.094, "In 5s": 0.157, "Al 3s": 0.135, "Al 3p": 0.008, "Ga 4s": 0.3, "Ga 4p": 0.01}}, "gap_eV": {"r²SCAN": 3.616, "HSE06": 4.72, "dielectric-dependent hybrid": 5.921, "that hybrid with spin–orbit coupling": 5.922}, "structure_before_relaxing_A": {"symbols": ["O", "O", "O", "O", "O", "O", "O", "O", "O", "O", "O", "O", "In", "Al", "Al", "Al", "Ga", "Al", "Ga", "Ga"], "cell": [[5.714, 0.0, 0.0], [-2.896094, 11.677226, 0.0], [0.0, 0.0, 3.044941]], "positions": [[0.150684, 1.926742, 0.0], [2.715958, 2.02016, 0.0], [0.032035, 5.791904, 0.0], [2.78587, 5.885322, 0.0], [0.101948, 9.657066, 0.0], [2.667221, 9.750483, 0.0], [4.233918, 0.046709, 1.522471], [1.549995, 3.818453, 1.522471], [4.115268, 3.911871, 1.522471], [-1.297363, 7.765355, 1.522471], [1.267911, 7.858773, 1.522471], [-1.416012, 11.630517, 1.522471], [2.935132, 3.970257, 0.0], [-0.117226, 7.706969, 0.0], [1.330821, 1.868356, 1.522471], [1.487085, 9.80887, 1.522471], [4.281982, 1.05095, 0.0], [-1.464076, 10.626275, 0.0], [-0.016029, 4.787663, 1.522471], [2.833934, 6.889563, 1.522471]]}, "structure_after_relaxing_A": {"symbols": ["O", "O", "O", "O", "O", "O", "O", "O", "O", "O", "O", "O", "In", "Al", "Al", "Al", "Ga", "Al", "Ga", "Ga"], "cell": [[5.714, 0.0, 0.0], [-2.896094, 11.677226, 0.0], [0.0, 0.0, 3.036112]], "positions": [[0.170981, 1.750894, 0.0], [2.616328, 1.826655, 0.0], [0.073582, 5.94287, 0.0], [2.818998, 6.076366, 0.0], [0.078147, 9.693211, 0.0], [2.643986, 9.773289, 0.0], [4.213845, -0.04683, 1.518056], [1.429461, 3.69187, 1.518056], [4.308731, 3.833383, 1.518056], [-1.201096, 7.851889, 1.518056], [1.242367, 7.973005, 1.518056], [-1.472146, 11.515153, 1.518056], [2.921287, 3.978818, 0.0], [-0.075446, 7.809151, 0.0], [1.278282, 1.706193, 1.518056], [1.465299, 9.836298, 1.518056], [4.25084, 0.963734, 0.0], [-1.491862, 10.592801, 0.0], [0.037929, 4.904716, 1.518056], [2.869545, 7.098791, 1.518056]]}}], "superlattice": {"thicknesses_A": {"β-AlGaO₃": 10.3, "β-AlIn₀.₂₅Ga₀.₇₅O₃": 10.6}, "atoms_held": [2, 5, 9, 12, 16, 19, 22, 25, 29, 32, 36, 39, 44, 47, 50, 53, 58, 61, 64, 67, 71, 74, 78, 81, 85, 88, 93, 96, 100, 103, 107, 110, 113, 116, 121, 124, 127, 130, 135, 138], "structure_before_relaxing_A": {"symbols": ["O", "O", "O", "O", "O", "O", "O", "O", "O", "O", "O", "O", "O", "O", "O", "O", "O", "O", "O", "O", "O", "O", "O", "O", "O", "O", "O", "O", "O", "O", "O", "O", "O", "O", "O", "O", "O", "O", "O", "O", "O", "O", "Al", "Al", "Al", "Al", "Al", "Al", "Al", "Al", "Al", "Al", "Al", "Al", "Al", "Al", "Ga", "Ga", "Ga", "Ga", "Ga", "Ga", "Ga", "Ga", "Ga", "Ga", "Ga", "Ga", "Ga", "Ga", "O", "O", "O", "O", "O", "O", "O", "O", "O", "O", "O", "O", "O", "O", "O", "O", "O", "O", "O", "O", "O", "O", "O", "O", "O", "O", "O", "O", "O", "O", "O", "O", "O", "O", "O", "O", "O", "O", "O", "O", "O", "O", "In", "In", "In", "Al", "Al", "Al", "Al", "Al", "Al", "Al", "Al", "Al", "Al", "Al", "Ga", "Ga", "Ga", "Al", "Al", "Al", "Al", "Ga", "Ga", "Ga", "Ga", "Ga", "Ga", "Ga"], "cell": [[5.714, 0.0, 0.0], [-2.896094, 11.677226, 0.0], [0.0, 0.0, 20.956642]], "positions": [[0.190541, 1.925384, 0.0], [0.190541, 1.925384, 2.9515], [0.190541, 1.925384, 5.903], [0.190541, 1.925384, 8.8545], [2.701539, 2.04599, 2.9515], [2.701539, 2.04599, 5.903], [2.701539, 2.04599, 8.8545], [0.028913, 5.857295, 0.0], [0.028913, 5.857295, 2.9515], [0.028913, 5.857295, 5.903], [0.028913, 5.857295, 8.8545], [2.788993, 5.81993, 2.9515], [2.788993, 5.81993, 5.903], [2.788993, 5.81993, 8.8545], [0.116366, 9.631236, 0.0], [0.116366, 9.631236, 2.9515], [0.116366, 9.631236, 5.903], [0.116366, 9.631236, 8.8545], [2.627364, 9.751842, 2.9515], [2.627364, 9.751842, 5.903], [2.627364, 9.751842, 8.8545], [1.340946, 11.658544, 1.47575], [1.340946, 11.658544, 4.42725], [1.340946, 11.658544, 7.37875], [1.564414, 3.792623, 1.47575], [1.564414, 3.792623, 4.42725], [1.564414, 3.792623, 7.37875], [1.564414, 3.792623, 10.33025], [4.075411, 3.913229, 1.47575], [4.075411, 3.913229, 4.42725], [4.075411, 3.913229, 7.37875], [-1.257506, 7.763997, 1.47575], [-1.257506, 7.763997, 4.42725], [-1.257506, 7.763997, 7.37875], [-1.257506, 7.763997, 10.33025], [1.253492, 7.884603, 1.47575], [1.253492, 7.884603, 4.42725], [1.253492, 7.884603, 7.37875], [1.47696, 0.018682, 1.47575], [1.47696, 0.018682, 4.42725], [1.47696, 0.018682, 7.37875], [1.47696, 0.018682, 10.33025], [2.910021, 3.966906, 0.0], [2.910021, 3.966906, 2.9515], [2.910021, 3.966906, 5.903], [2.910021, 3.966906, 8.8545], [-0.092116, 7.71032, 2.9515], [-0.092116, 7.71032, 5.903], [-0.092116, 7.71032, 8.8545], [1.355932, 1.871707, 1.47575], [1.355932, 1.871707, 4.42725], [1.355932, 1.871707, 7.37875], [1.461974, 9.805519, 1.47575], [1.461974, 9.805519, 4.42725], [1.461974, 9.805519, 7.37875], [1.461974, 9.805519, 10.33025], [4.291152, 1.06268, 0.0], [4.291152, 1.06268, 2.9515], [4.291152, 1.06268, 5.903], [4.291152, 1.06268, 8.8545], [-1.473246, 10.614546, 2.9515], [-1.473246, 10.614546, 5.903], [-1.473246, 10.614546, 8.8545], [-0.025199, 4.775933, 1.47575], [-0.025199, 4.775933, 4.42725], [-0.025199, 4.775933, 7.37875], [2.843104, 6.901293, 1.47575], [2.843104, 6.901293, 4.42725], [2.843104, 6.901293, 7.37875], [2.843104, 6.901293, 10.33025], [0.170981, 1.750894, 11.848306], [0.170981, 1.750894, 14.884418], [0.170981, 1.750894, 17.92053], [2.616328, 1.826655, 11.848306], [2.616328, 1.826655, 14.884418], [2.616328, 1.826655, 17.92053], [2.616328, 1.826655, 0.0], [0.073582, 5.94287, 11.848306], [0.073582, 5.94287, 14.884418], [0.073582, 5.94287, 17.92053], [2.818998, 6.076366, 11.848306], [2.818998, 6.076366, 14.884418], [2.818998, 6.076366, 17.92053], [2.818998, 6.076366, 0.0], [0.078147, 9.693211, 11.848306], [0.078147, 9.693211, 14.884418], [0.078147, 9.693211, 17.92053], [2.643986, 9.773289, 11.848306], [2.643986, 9.773289, 14.884418], [2.643986, 9.773289, 17.92053], [2.643986, 9.773289, 0.0], [1.317751, 11.630396, 10.33025], [1.317751, 11.630396, 13.366362], [1.317751, 11.630396, 16.402474], [1.317751, 11.630396, 19.438586], [1.429461, 3.69187, 13.366362], [1.429461, 3.69187, 16.402474], [1.429461, 3.69187, 19.438586], [4.308731, 3.833383, 10.33025], [4.308731, 3.833383, 13.366362], [4.308731, 3.833383, 16.402474], [4.308731, 3.833383, 19.438586], [-1.201096, 7.851889, 13.366362], [-1.201096, 7.851889, 16.402474], [-1.201096, 7.851889, 19.438586], [1.242367, 7.973005, 10.33025], [1.242367, 7.973005, 13.366362], [1.242367, 7.973005, 16.402474], [1.242367, 7.973005, 19.438586], [-1.472146, 11.515153, 13.366362], [-1.472146, 11.515153, 16.402474], [-1.472146, 11.515153, 19.438586], [2.921287, 3.978818, 11.848306], [2.921287, 3.978818, 14.884418], [2.921287, 3.978818, 17.92053], [-0.075446, 7.809151, 11.848306], [-0.075446, 7.809151, 14.884418], [-0.075446, 7.809151, 17.92053], [-0.075446, 7.809151, 0.0], [1.278282, 1.706193, 10.33025], [1.278282, 1.706193, 13.366362], [1.278282, 1.706193, 16.402474], [1.278282, 1.706193, 19.438586], [1.465299, 9.836298, 13.366362], [1.465299, 9.836298, 16.402474], [1.465299, 9.836298, 19.438586], [4.25084, 0.963734, 11.848306], [4.25084, 0.963734, 14.884418], [4.25084, 0.963734, 17.92053], [-1.491862, 10.592801, 11.848306], [-1.491862, 10.592801, 14.884418], [-1.491862, 10.592801, 17.92053], [-1.491862, 10.592801, 0.0], [0.037929, 4.904716, 10.33025], [0.037929, 4.904716, 13.366362], [0.037929, 4.904716, 16.402474], [0.037929, 4.904716, 19.438586], [2.869545, 7.098791, 13.366362], [2.869545, 7.098791, 16.402474], [2.869545, 7.098791, 19.438586]]}, "structure_after_relaxing_A": {"symbols": ["O", "O", "O", "O", "O", "O", "O", "O", "O", "O", "O", "O", "O", "O", "O", "O", "O", "O", "O", "O", "O", "O", "O", "O", "O", "O", "O", "O", "O", "O", "O", "O", "O", "O", "O", "O", "O", "O", "O", "O", "O", "O", "Al", "Al", "Al", "Al", "Al", "Al", "Al", "Al", "Al", "Al", "Al", "Al", "Al", "Al", "Ga", "Ga", "Ga", "Ga", "Ga", "Ga", "Ga", "Ga", "Ga", "Ga", "Ga", "Ga", "Ga", "Ga", "O", "O", "O", "O", "O", "O", "O", "O", "O", "O", "O", "O", "O", "O", "O", "O", "O", "O", "O", "O", "O", "O", "O", "O", "O", "O", "O", "O", "O", "O", "O", "O", "O", "O", "O", "O", "O", "O", "O", "O", "O", "O", "In", "In", "In", "Al", "Al", "Al", "Al", "Al", "Al", "Al", "Al", "Al", "Al", "Al", "Ga", "Ga", "Ga", "Al", "Al", "Al", "Al", "Ga", "Ga", "Ga", "Ga", "Ga", "Ga", "Ga"], "cell": [[5.714, 0.0, 0.0], [-2.896094, 11.677226, 0.0], [0.0, 0.0, 20.956642]], "positions": [[0.19587, 1.83811, -0.02838], [0.200785, 1.8961, 2.933064], [0.190541, 1.925384, 5.903], [0.200006, 1.840296, 8.861561], [2.698627, 2.036067, 2.938011], [2.701539, 2.04599, 5.903], [2.693785, 2.012834, 8.853689], [0.045577, 5.908853, -0.004258], [0.02793, 5.861259, 2.946282], [0.028913, 5.857295, 5.903], [0.05231, 5.905906, 8.840113], [2.777969, 5.824418, 2.941169], [2.788993, 5.81993, 5.903], [2.790355, 5.838463, 8.888205], [0.067164, 9.666339, -0.014269], [0.113552, 9.631557, 2.949124], [0.116366, 9.631236, 5.903], [0.11654, 9.641641, 8.850706], [2.624244, 9.762834, 2.941488], [2.627364, 9.751842, 5.903], [2.619195, 9.740063, 8.874332], [1.328805, 11.65644, 1.467387], [1.340946, 11.658544, 4.42725], [1.342066, 11.652824, 7.373496], [1.550658, 3.782925, 1.465838], [1.564414, 3.792623, 4.42725], [1.558394, 3.788406, 7.375209], [1.508352, 3.743179, 10.216399], [4.067363, 3.92694, 1.494941], [4.075411, 3.913229, 4.42725], [4.075557, 3.921992, 7.349588], [-1.26675, 7.76746, 1.46456], [-1.257506, 7.763997, 4.42725], [-1.262546, 7.76903, 7.378766], [-1.235505, 7.805224, 10.342449], [1.255845, 7.906317, 1.448015], [1.253492, 7.884603, 4.42725], [1.255716, 7.890373, 7.379919], [1.472917, -0.042226, 1.389251], [1.47696, 0.018682, 4.42725], [1.480124, -0.003305, 7.394076], [1.445277, -0.074192, 10.426486], [2.893616, 3.953018, 0.038966], [2.903029, 3.964452, 2.95769], [2.910021, 3.966906, 5.903], [2.900114, 3.953562, 8.79714], [-0.098599, 7.720166, 2.945802], [-0.092116, 7.71032, 5.903], [-0.090385, 7.746818, 8.850533], [1.353689, 1.826874, 1.447759], [1.355932, 1.871707, 4.42725], [1.353246, 1.844827, 7.386083], [1.467975, 9.816284, 1.448671], [1.461974, 9.805519, 4.42725], [1.462382, 9.807875, 7.382125], [1.459242, 9.818108, 10.369497], [4.275517, 1.037686, -0.02491], [4.290499, 1.053463, 2.945165], [4.291152, 1.06268, 5.903], [4.278437, 1.040381, 8.860627], [-1.472617, 10.624576, 2.926288], [-1.473246, 10.614546, 5.903], [-1.48236, 10.605327, 8.88763], [-0.031876, 4.793245, 1.458007], [-0.025199, 4.775933, 4.42725], [-0.02738, 4.788627, 7.385736], [2.834866, 6.897837, 1.455706], [2.843104, 6.901293, 4.42725], [2.840934, 6.89988, 7.384707], [2.850536, 6.993963, 10.325062], [0.164894, 1.831521, 11.852076], [0.170981, 1.750894, 14.884418], [0.168768, 1.801288, 17.93212], [2.632728, 1.856432, 11.860254], [2.616328, 1.826655, 14.884418], [2.626287, 1.841444, 17.920633], [2.6904, 2.01181, -0.020259], [0.035878, 5.888665, 11.833048], [0.073582, 5.94287, 14.884418], [0.036295, 5.893935, 17.950773], [2.796437, 6.05603, 11.887245], [2.818998, 6.076366, 14.884418], [2.794377, 6.052434, 17.892109], [2.7827, 5.839069, -0.052031], [0.072254, 9.677745, 11.840032], [0.078147, 9.693211, 14.884418], [0.070861, 9.678629, 17.940661], [2.645841, 9.782748, 11.867032], [2.643986, 9.773289, 14.884418], [2.640092, 9.793691, 17.917825], [2.651576, 9.794777, -0.037211], [1.324871, 11.64083, 10.33916], [1.318746, 11.631707, 13.363392], [1.317751, 11.630396, 16.402474], [1.314676, 11.644727, 19.447212], [1.449894, 3.698151, 13.350277], [1.429461, 3.69187, 16.402474], [1.501389, 3.737585, 19.561829], [4.189795, 3.878883, 10.128038], [4.306989, 3.826584, 13.352054], [4.308731, 3.833383, 16.402474], [4.176466, 3.885799, 19.648537], [-1.200272, 7.848539, 13.366003], [-1.201096, 7.851889, 16.402474], [-1.239974, 7.803105, 19.440863], [1.243716, 7.926926, 10.362577], [1.236434, 7.968435, 13.368394], [1.242367, 7.973005, 16.402474], [1.246499, 7.939971, 19.436903], [-1.471883, 11.533358, 13.379061], [-1.472146, 11.515153, 16.402474], [-1.453027, 11.561717, 19.417066], [2.955669, 3.986958, 11.796644], [2.921287, 3.978818, 14.884418], [2.94411, 3.97563, 17.969505], [-0.085922, 7.770835, 11.842676], [-0.075446, 7.809151, 14.884418], [-0.089071, 7.778286, 17.937856], [-0.098076, 7.758499, -0.014213], [1.317909, 1.78623, 10.356945], [1.286895, 1.73385, 13.371778], [1.278282, 1.706193, 16.402474], [1.316128, 1.76613, 19.436289], [1.464126, 9.831683, 13.370768], [1.465299, 9.836298, 16.402474], [1.466798, 9.825769, 19.429067], [4.268607, 0.977578, 11.854902], [4.25084, 0.963734, 14.884418], [4.264151, 0.963944, 17.922476], [-1.487305, 10.595659, 11.880787], [-1.491862, 10.592801, 14.884418], [-1.488565, 10.597872, 17.92055], [-1.482981, 10.606097, -0.050767], [0.011636, 4.834595, 10.313111], [0.045545, 4.889971, 13.373137], [0.037929, 4.904716, 16.402474], [0.005755, 4.835894, 19.476306], [2.867721, 7.101168, 13.375326], [2.869545, 7.098791, 16.402474], [2.846417, 6.985372, 19.460344]]}}, "run_times": ["r²SCAN relaxation of a strained layer in the DFT code, 2 runs (20 atoms): 23 to 46 s each on 16 vCPUs (AMD EPYC).", "r²SCAN bands and permittivity of a strained layer in the DFT code, 2 runs (20 atoms): 84 to 113 s each on 16 vCPUs (AMD EPYC, Intel Xeon).", "r²SCAN, HSE06, dielectric-dependent hybrid and spin–orbit levels of a strained layer in the DFT code, 2 runs (20 atoms): 43 to 79 s each on 16 vCPUs (AMD EPYC).", "r²SCAN relaxation of the superlattice (140 atoms): 82 s on 16 vCPUs (AMD EPYC)."]}